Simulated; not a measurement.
{"film": "Rh", "face": "Rh(111)", "precursor": "Rh(C2H4)2Cp", "co_reactants": ["H2O2"], "abbreviations": {"CpH": "cyclopentadiene, C5H6", "Cp": "cyclopentadienyl, C5H5"}, "about": "A calculated cycle of thermal atomic layer deposition (ALD), in growth on one face of the film itself, so it says nothing of nucleation on another material. Its values are calculated, and use a measurement only where they say so. The precursor and the process may never have been tried, and volatility wasn't calculated. * marks an adsorbed species, (g) a gas and (s) a solid. Formulas show which atoms are joined, and no multiple bonds.", "caveat": "In rev-vdW-DF2's tests of this slab with Cl, CO and an adatom, a finer k-mesh than the energies' moved an energy of adsorption by up to 0.01 eV (0.6%), a wider cell (where the site was the same) by 0.04 eV (2.1%), and more held layers by 0.06 eV (3.0%), where the percentages are of those energies' mean size. The clean slab has no moment in rev-vdW-DF2, but r²SCAN+rVV10 has a magnetic state that is 3 meV an atom lower, which isn't used.", "series": ["Thermal ALD on Rh(111) with H2O2, in which the metal's precursor changes", "Thermal ALD on Rh(111) from Rh(C2H4)2Cp, in which the co-reactant changes", "Thermal ALD from Rh(C2H4)2Cp and H2O2, in which the film or its face changes"], "conditions": "Rh(C2H4)2Cp at 10 Pa for 2 s, then H2O2 at 100 Pa for 10 s, each followed by 5 s in vacuum.", "method": {"slab": "The slab was cut from the crystal at rev-vdW-DF2's lattice (a = 3.811 Å), and is 6.6 Å thick, with its lowest 50% of atoms held.", "dft": "Plane-wave PAW DFT in our DFT code. Each adsorbed fragment and each step was calculated alone on a slab about 11 to 14 Å wide. Learned potentials proposed poses and paths, and rev-vdW-DF2 gave the structures and the adsorbates' harmonic vibrations. r²SCAN+rVV10, optB88-vdW and RPBE are single points on those. optB88-vdW is close kin to rev-vdW-DF2, so their agreement shows little. RPBE has no dispersion, and can leave a molecule unbound on those structures, which acts as a false barrier to its landing, so its kinetics means little for bulky precursors.", "network": "The steps were listed by rule: the loss of each ligand, the scissions of small fragments, chosen transfers of H and of ligands, and the ways to volatile products. A step outside that list may be faster. A metal complex or silane that any of our cycles doses is taken only in the pose in which it lands, even where a step makes it on the face. Some have a form that is lower by 0.2 to about 2 eV, so such a step can be far too slow. A larger ligand breaks down only by the one or two routes that a rough search with the learned potential PET-MAD found easiest, and takes H in one order. That choice matters: for one Ru precursor, adding other cycles' carbon fragments cut the growth 7 to 600 times, and the precursor's own deposition thousands of times.", "rates": "Harmonic transition-state theory, on the adsorbates' own modes less a saddle's lowest, with those under 50 cm⁻¹ raised to that, and ideal gases with their full entropy. There's no tunnelling, and equivalent paths count once. Diffusion and a molecule's landing in its adsorbed state are assumed to have no barrier. An atom joins or leaves a solid, with no barrier, as a bare adatom. On a flat face a lone one usually lies well above the solid, so the last ligand may leave more easily at a real step or island. A metal atom can also do so with one of the face's O, as at a kink, and in a further run with one halogen. Either can give etching, which may or may not be real. Where DFT's layers of a compound film's own elements, or of Al or Zn, gather into islands, atoms also pass straight between those and the solids, which can speed etching as well as growth, though a step's values are a lone adatom's. Other atoms first have to leave theirs.", "simulation": "Our own mean-field rate equations, with 15 sites a nm² and nothing fitted to measurements, ran from the clean face for up to 100 cycles. Residues can go on building up for thousands, so even a growth that isn't marked as still changing may later fall, or stop. By-products never return, one with a metal, Si or B but no C or H leaves no faster than its vapour pressure in that functional allows (where it isn't also a reactant, and the calculated solids and 100 Pa of O2 can make it up; RPBE's is often many powers of ten above the others', and can give false etching), and the face keeps its structure. In a cycle, residues stay on top and block the face, and a solid that their chemical potentials favour is only noted. The precursor was also run by itself, on the steps that all its cycles on this face share, and once more with its metal's carbides, nitrides, oxides and phosphides free to grow and one atomic layer of the film within reach. Any carbon of its own can also become graphite, with no barrier, in a third such run, and in no other. In those three its own O, and its N except on a nitride, are crowded as its other fragments are. No other solid has a surface of its own, so the model can miss the growth of an oxide that ends a real window. The cycles ended sooner only where they repeated exactly, or were very slow to integrate. Any others are marked as still changing if their deposit varied by over 5% plus 0.005 atoms a nm² in the last 30, unless they swing. A swing's mean can depend on the time steps. Bare foreign adatoms that are under 1e-20 a site name no solid, unless the face also holds islands of them, or bare carbon chains.", "crowding": "A fragment's binding weakens as in DFT's layers of it, or of one with the same two or more atoms other than H, and steeply beyond the densest, which a small cell can make too sharp for a large ligand. Any other, and NH3, is raised by the layer's spreading pressure times its van der Waals footprint, and if it's volatile by at most its binding. Any attraction in DFT's layers is left out, unless single atoms gather into islands. A gas with a calculated vapour pressure counts as volatile above 1e-4 Pa, a sharp switch that can itself start or stop the growth. Only this cycle's own layers lend their curves, so another cycle on this face may crowd the same fragment differently. A molecule that may lie on top of the layer takes almost no room, so one that evaporates slowly can pile up past a layer. A metal complex's saddle is raised as its reactants are, and any other by the mean of its two sides. There are no hydrogen bonds between unlike species, so NH3 and H2O are hindered too much. In 5678 of our rev-vdW-DF2 calculations of a fragment or a saddle in a layer of another, made after this rule was chosen, the mean rise was 0.52 eV, and 0.80 eV by this rule, whose mean error was 0.50 eV (77% of the rises' mean size). 40% of those layers were of O, CO, Cl or F, and 75% on pure metals. A full layer can jam, since a step's products need their whole size in it, which can give a false lack of growth. Growth can be very sensitive to those sizes: making one residue 7% smaller cut one cycle's a hundredfold, and giving fragments that differ only in H their own sizes, in place of one, moved some onsets by over 200 K, in several functionals alike. The model also assumes that H crowds only H, that bare metal atoms crowd only each other, that a co-reactant's own O, N, halogen, Si, B, Al or Zn species crowd only each other (but for O beside a halide or oxide precursor), and that all the rest crowd each other. In DFT's layers those groups do crowd each other. The assumption stands in for a real layer's defects and for reactions on top of it, so the groups' amounts can add up to more than a real face holds. One further run has a single group. Where a layer was calculated in two cells, and its lone fragment binds more strongly in the wider one than in the narrower, that gain is left out, as is any smaller repulsion."}, "checks_against_measurements": ["This model missed our pass mark against published processes (70% of each outcome right, and temperatures within 50 K, better than guessing their median and 75% in order). So did an earlier version, whose cases guided its changes. It ran at its own doses, on flat faces, and is fitted to no case, but wasn't built blind to any. Growth counted, self-limited or not, at any temperature that the paper tried, unless one foreign solid stayed favoured. The figures are rev-vdW-DF2's. Its new cases are too few for a pass. Of 6 processes that grew the metal, it grew it in 3, but all of those are just old cases with one more dose. In 6 that grew an oxide or a nitride, it grew no metal, but nothing else either. For 7 precursors, its temperatures of decomposition were a mean 219 K from the published ones (42% of the absolute temperature; +162 K with its sign), or 120 K (23%; +40 K) if their carbon can become graphite, against 85 K for guessing their median. Many of the published ones are only upper bounds, and one is disputed. On the old cases, which are no test of the changes, it grew the metal in 19 of the 24 that did (RPBE in 4, and rev-vdW-DF2 in 2 if every adsorbate crowds every other), and wrongly in 3 of the 11 that didn't. It was off by 78 K (16%; +58 K) in 18 lowest reported temperatures of growth, against 47 K for guessing, and by 267 K (50%; +255 K) in 8 of decomposition, or 126 K (24%; +37 K) with graphite, against 86 K. Temperatures outside 50 to 650 °C count as those ends, and without graphite 9 of the 15 precursors didn't decompose below 650 °C. Most of the processes that grew the metal burn the ligands of Ru, Rh or Ir, and none confirms the model's growth from a chloride, or of a silicide or an aluminide.", "Against the tabulated enthalpies of 26 whole reactions of 12 precursors (halides, carbonyls and RuO₄), for each molecule of precursor, the mean absolute error was 1.57 eV (47% of the mean size) in rev-vdW-DF2, 1.59 (47%) in r²SCAN+rVV10, 1.94 (57%) in optB88-vdW and 1.76 (52%) in RPBE. Every one was too far uphill in every method, so the methods' spread doesn't show this error. VASP repeated three of them in all but RPBE, and was a further 0.05 to 0.36 eV uphill (2% to 13% of the error). In rev-vdW-DF2, 93 differences between them of over 0.3 eV (5.1 on average) were 15% off, and 95% had the right sign. So rev-vdW-DF2 missed our pass mark (0.5 eV and 15%). For 3 that burn two precursors' ligands, the mean absolute error was 5.53 eV (8.9% of the mean size) in rev-vdW-DF2, 4.46 (7.1%) in r²SCAN+rVV10, 5.67 (9.1%) in optB88-vdW and 4.88 (7.8%) in RPBE. So rev-vdW-DF2 missed our pass mark (the same).", "Against 15 barriers of small molecules on Ru, Rh, Ir and NiAl, derived from measurements (three are those of functionals that match molecular beams, one of them RPBE), the mean absolute error was 0.41 eV (46% of the mean size) in rev-vdW-DF2, 0.50 (55%) in r²SCAN+rVV10, 0.35 (39%) in optB88-vdW and 0.16 (18%) in RPBE. On average rev-vdW-DF2 put the 7 from the gas 0.56 eV (77%) too low, the 5 splittings on the surface 0.29 eV (31%) too low and the 3 recombinations 0.28 eV (22%) too high. In rev-vdW-DF2, 29 differences between them of over 0.2 eV (0.87 on average) were 58% off, and 86% had the right sign. So rev-vdW-DF2 missed our pass mark (0.2 eV and 25%, with differences under 50% off and 85% right in sign). RPBE met it. Trends between faces are barely tested. No measured case had a halogen, a precursor or a large ligand, or was on Mo or a silicide.", "Against 9 binding energies of H, O and small molecules on Ru, Rh and Ir, derived from measurements, the mean absolute error was 0.33 eV (29% of the mean size) in rev-vdW-DF2, 0.49 (43%) in r²SCAN+rVV10, 0.33 (29%) in optB88-vdW and 0.29 (25%) in RPBE. In rev-vdW-DF2, all of them were too strong. RPBE's error is mostly that of NH₃ and two alkanes, which it binds too weakly or not at all. In rev-vdW-DF2, 7 differences between them of over 0.2 eV (0.61 on average) were 25% off, and 100% had the right sign. So rev-vdW-DF2 missed our pass mark (0.2 eV and 25%, with differences under 50% off and 85% right in sign). Trends between faces are barely tested. No measured case had a halogen, a precursor or a large ligand, or was on Mo or a compound."], "this_network": {"fragments": 81, "steps": {"with a saddle": 138, "with no saddle on their lowest proposed path": 1, "with an estimated top": 7, "left out for want of a value": 1}, "layers": 13, "left_out": ["CH2* + O* → CH* + OH*"]}, "how_steps_are_given": "Each functional's list is the reaction energy and the barrier (electronic, in eV), and log10 of the rate constant per second at 200, 300 and 400 °C. All are for the bare face, and count from reactants that lie apart, so crowding changes them. A rate is the constant times each reactant's coverage, and a landing's is for one site at its dose's pressure. The bonds and the prefactor are rev-vdW-DF2's, and the prefactor goes with the electronic barrier at 300 °C. The lists of fastest steps rank only scissions, chosen transfers and desorption, and not additions or most other reverse steps, which may be faster.", "cycle": {"simulation": "rev-vdW-DF2's at 300 °C", "outcome": "self-limited growth", "its last cycle's balance for each Rh atom, to two figures, without traces but with side reactions, which an endless supply of gas can make huge": "Rh(C2H4)2Cp(g) + 38 H2O2(g) → Rh(s) + 0.92 C2H4(g) + 6.9 CO2(g) + 0.28 CO(g) + 3.2 H2(g) + 11 O2(g) + 39 H2O(g)", "route": "One closed route along that cycle's net flows, for one unit of Rh. Others run beside it, so its net reaction needn't be the balance.", "net": {"reaction": "Rh(C2H4)2Cp(g) + 49/2 H2O2(g) → Rh(s) + 9 CO2(g) + 31 H2O(g)", "electronic energy, and free energy at 200, 300 and 400 °C with each gas at 1 bar, in eV": {"rev-vdW-DF2": [-76.84, -86.54, -88.47, -90.34], "r²SCAN+rVV10": [-79.54, -89.24, -91.17, -93.04], "optB88-vdW": [-76.7, -86.4, -88.33, -90.2], "RPBE": [-78.73, -88.43, -90.36, -92.23]}, "agreement": "The functionals agree on the sign at 300 °C, where they differ by up to 2.84 eV, or 3% of its mean size.", "by_other_methods": {"about": "Enthalpy at 298 K, partly from measurement. The gases and the solid's free atoms are in each method, in Gaussians, with rev-vdW-DF2's vibrations. The atoms condense by their elements' measured enthalpies of sublimation (CRC Handbook, 2000), and a compound forms from its elements in rev-vdW-DF2. It has no spin–orbit coupling, whose lowering of a heavy atom would put deposition further downhill. No rate or simulation uses it. Against the tabulated enthalpies of 12 reductions of gaseous halides and oxides by H₂, the mean absolute error was 0.46 eV (20% of the mean size) in ωB97M-V, 0.55 (23%) in ωB97M(2) and 0.35 (15%) in CCSD(T). So ωB97M-V missed our pass mark (0.5 eV and 15%). On the 26 reactions by which the slabs' methods were checked, the mean absolute error was 0.72 eV (21% of the mean size) in ωB97M-V, 0.85 (25%) in ωB97M(2) and 0.32 (9.4%) in CCSD(T). On the 3 that burn ligands, the mean absolute error was 1.68 eV (2.7% of the mean size) in ωB97M-V, 1.68 (2.7%) in ωB97M(2) and 0.32 (2.1%) in CCSD(T) (on the 1 that gave a value). No scored case had Rh or Ir.", "enthalpy_at_25_°C_eV": {"CCSD(T)": -82.47, "ωB97M-V": -81.51, "ωB97M(2)": -82.17}}}, "doses": [{"dose": "Rh(C2H4)2Cp", "sum": "Rh(C2H4)2Cp(g) + 13/2 O* → Rh(s) + 2 CCHCHC* + CO2(g) + 9/2 H2O(g)", "steps": [{"step": "Rh(C2H4)2Cp(g) → Rh(C2H4)2(Cp)*", "rev-vdW-DF2": [-1.41, 0.0, 3.7, 3.7, 3.7], "r²SCAN+rVV10": [-1.77, 0.0, 3.7, 3.7, 3.7], "optB88-vdW": [-1.38, 0.0, 3.7, 3.7, 3.7], "RPBE": [0.27, 0.27, -3.8, -3.2, -2.7]}, {"step": "Rh(C2H4)2(Cp)* + O* → Rh(C2H4)2* + cyclo[CH(O)CHCHCHCH]*", "note": "Its top isn't a converged saddle, but is held where a learned potential's was.", "rev-vdW-DF2": [-0.9, 0.63, 8.4, 9.2, 9.8], "r²SCAN+rVV10": [-1.0, 0.47, 10.1, 10.6, 11.0], "optB88-vdW": [-0.9, 0.81, 6.4, 7.6, 8.4], "RPBE": [-0.31, 1.56, -1.5, 1.0, 2.8], "log10_prefactor": 14.7}, {"step": "cyclo[CH(O)CHCHCHCH]* → CHCHCHCHCHO*", "rev-vdW-DF2": [-0.4, 0.67, 6.6, 7.7, 8.6], "r²SCAN+rVV10": [-0.53, 0.69, 6.4, 7.6, 8.5], "optB88-vdW": [-0.37, 0.67, 6.5, 7.7, 8.6], "RPBE": [-0.3, 0.68, 6.4, 7.6, 8.5], "bonds_at_the_saddle": "C–C 2.02 Å", "log10_prefactor": 13.7}, {"step": "Rh(C2H4)2* → Rh(C2H4)* + C2H4*", "rev-vdW-DF2": [-0.11, 0.09, 11.3, 11.4, 11.5], "r²SCAN+rVV10": [-0.08, 0.11, 11.2, 11.4, 11.5], "optB88-vdW": [-0.11, 0.11, 11.2, 11.3, 11.4], "RPBE": [-0.23, 0.16, 10.7, 10.9, 11.1], "bonds_at_the_saddle": "Rh–C 2.60 Å", "log10_prefactor": 12.3}, {"step": "CHCHCHCHCHO* → CHCHCHCHCO* + H*", "rev-vdW-DF2": [-0.44, 0.36, 10.7, 11.1, 11.4], "r²SCAN+rVV10": [-0.47, 0.35, 10.8, 11.2, 11.5], "optB88-vdW": [-0.35, 0.44, 9.8, 10.4, 10.8], "RPBE": [-0.46, 0.35, 10.8, 11.2, 11.5], "bonds_at_the_saddle": "C–H 1.49 Å", "log10_prefactor": 14.3}, {"step": "CHCHCHCHCO* → CCHCHCHCO* + H*", "rev-vdW-DF2": [0.01, 0.6, 8.4, 9.3, 9.9], "r²SCAN+rVV10": [-0.09, 0.59, 8.4, 9.3, 10.0], "optB88-vdW": [0.09, 0.68, 7.5, 8.6, 9.3], "RPBE": [0.07, 0.63, 8.0, 9.0, 9.7], "bonds_at_the_saddle": "C–H 1.56 Å", "log10_prefactor": 14.5}, {"step": "CCHCHCHCO* → CHCHCHC* + CO*", "rev-vdW-DF2": [-0.66, 0.7, 6.7, 8.0, 8.8], "r²SCAN+rVV10": [-0.68, 0.77, 6.0, 7.3, 8.3], "optB88-vdW": [-0.6, 0.71, 6.6, 7.9, 8.8], "RPBE": [-0.77, 0.53, 8.6, 9.5, 10.1], "bonds_at_the_saddle": "C–C 1.82 Å", "log10_prefactor": 14.1}, {"step": "Rh(C2H4)* → Rh* + C2H4*", "rev-vdW-DF2": [0.35, 0.52, 6.8, 7.7, 8.4], "r²SCAN+rVV10": [0.32, 0.46, 7.4, 8.2, 8.8], "optB88-vdW": [0.35, 0.52, 6.7, 7.7, 8.3], "RPBE": [0.61, 0.83, 3.4, 4.9, 6.0], "bonds_at_the_saddle": "Rh–C 2.78 Å", "log10_prefactor": 12.3}, {"step": "C2H4* → CH2CH* + H*", "times": "2", "rev-vdW-DF2": [-0.07, 0.45, 9.0, 9.5, 9.9], "r²SCAN+rVV10": [-0.17, 0.44, 9.0, 9.6, 10.0], "optB88-vdW": [0.08, 0.56, 7.8, 8.6, 9.1], "RPBE": [0.13, 0.62, 7.2, 8.1, 8.7], "bonds_at_the_saddle": "C–H 1.61 Å", "log10_prefactor": 13.5}, {"step": "CH2CH* → C2H2* + H*", "times": "2", "rev-vdW-DF2": [-0.42, 0.22, 11.4, 11.7, 11.9], "r²SCAN+rVV10": [-0.46, 0.21, 11.4, 11.7, 11.9], "optB88-vdW": [-0.37, 0.27, 10.8, 11.2, 11.5], "RPBE": [-0.35, 0.28, 10.8, 11.1, 11.4], "bonds_at_the_saddle": "C–H 1.50 Å", "log10_prefactor": 13.6}, {"step": "C2H2* → 2 CH*", "rev-vdW-DF2": [-0.46, 0.68, 6.0, 7.1, 8.0], "r²SCAN+rVV10": [-0.57, 0.65, 6.3, 7.4, 8.2], "optB88-vdW": [-0.4, 0.73, 5.4, 6.7, 7.6], "RPBE": [-0.4, 0.72, 5.5, 6.8, 7.7], "bonds_at_the_saddle": "C–C 2.31 Å", "log10_prefactor": 13.1}, {"step": "C2H2* → CHC* + H*", "rev-vdW-DF2": [0.27, 0.97, 4.6, 6.2, 7.3], "r²SCAN+rVV10": [0.17, 0.93, 5.1, 6.6, 7.7], "optB88-vdW": [0.4, 1.09, 3.3, 5.1, 6.4], "RPBE": [0.39, 1.09, 3.3, 5.1, 6.4], "bonds_at_the_saddle": "C–H 1.61 Å", "log10_prefactor": 14.7}, {"step": "CH* → C* + H*", "rev-vdW-DF2": [0.28, 1.03, 3.5, 5.2, 6.4], "r²SCAN+rVV10": [0.17, 0.98, 3.9, 5.6, 6.8], "optB88-vdW": [0.35, 1.09, 2.8, 4.6, 5.9], "RPBE": [0.37, 1.1, 2.7, 4.5, 5.9], "bonds_at_the_saddle": "C–H 1.61 Å", "log10_prefactor": 14.2}, {"step": "CHC* + C* → CCHC*", "rev-vdW-DF2": [0.02, 1.15, 0.9, 3.1, 4.6], "r²SCAN+rVV10": [0.18, 1.31, -0.7, 1.7, 3.4], "optB88-vdW": [-0.04, 1.09, 1.6, 3.6, 5.0], "RPBE": [-0.07, 1.11, 1.4, 3.4, 4.9], "bonds_at_the_saddle": "C–C 2.15 Å", "log10_prefactor": 13.2}, {"step": "Rh* → Rh(s)", "reaction_energy_eV": {"rev-vdW-DF2": -1.55, "r²SCAN+rVV10": -1.62, "optB88-vdW": -1.47, "RPBE": -1.36}}, {"step": "CHCHCHC* → CCHCHC* + H*", "times": "2", "rev-vdW-DF2": [-0.25, 0.33, 10.8, 11.2, 11.5], "r²SCAN+rVV10": [-0.31, 0.3, 11.0, 11.4, 11.7], "optB88-vdW": [-0.21, 0.38, 10.2, 10.7, 11.1], "RPBE": [-0.23, 0.36, 10.4, 10.9, 11.3], "bonds_at_the_saddle": "C–H 1.57 Å", "log10_prefactor": 14.1}, {"step": "CCHC* + H* → CHCHC*", "rev-vdW-DF2": [-0.23, 0.52, 7.6, 8.6, 9.3], "r²SCAN+rVV10": [-0.19, 0.57, 7.2, 8.2, 9.0], "optB88-vdW": [-0.32, 0.52, 7.6, 8.6, 9.3], "RPBE": [-0.29, 0.52, 7.6, 8.6, 9.3], "bonds_at_the_saddle": "C–H 1.63 Å", "log10_prefactor": 13.2}, {"step": "CHCHC* + CH* → CHCHCHC*", "rev-vdW-DF2": [0.0, 0.92, 3.0, 4.7, 5.9], "r²SCAN+rVV10": [0.09, 1.05, 1.6, 3.6, 5.0], "optB88-vdW": [0.0, 0.94, 2.7, 4.5, 5.7], "RPBE": [0.01, 0.95, 2.7, 4.5, 5.7], "bonds_at_the_saddle": "C–C 1.94 Å", "log10_prefactor": 12.8}, {"step": "CO* + O* → CO2*", "rev-vdW-DF2": [0.95, 1.43, -2.1, 0.6, 2.5], "r²SCAN+rVV10": [1.12, 1.54, -3.2, -0.3, 1.7], "optB88-vdW": [0.86, 1.39, -1.6, 1.0, 2.9], "RPBE": [0.38, 1.36, -1.2, 1.3, 3.1], "bonds_at_the_saddle": "O–C 1.78 Å", "log10_prefactor": 13.2}, {"step": "CO2* → CO2(g)", "rev-vdW-DF2": [0.17, 0.17, 12.3, 12.4, 12.5], "r²SCAN+rVV10": [0.27, 0.27, 11.3, 11.6, 11.8], "optB88-vdW": [0.23, 0.23, 11.7, 11.9, 12.1], "RPBE": [-0.11, 0.0, 13.0, 13.1, 13.1], "log10_prefactor": 14.0}, {"step": "H* + O* → OH*", "times": "9", "rev-vdW-DF2": [0.29, 1.29, 0.6, 2.9, 4.5], "r²SCAN+rVV10": [0.29, 1.4, -0.6, 1.9, 3.7], "optB88-vdW": [0.25, 1.3, 0.4, 2.8, 4.4], "RPBE": [0.3, 1.27, 0.8, 3.1, 4.7], "bonds_at_the_saddle": "O–H 1.36 Å", "log10_prefactor": 14.2}, {"step": "2 OH* → H2O* + O*", "times": "9/2", "rev-vdW-DF2": [-0.26, 0.11, 12.1, 12.2, 12.2], "r²SCAN+rVV10": [-0.11, 0.26, 10.5, 10.9, 11.1], "optB88-vdW": [-0.26, 0.11, 12.1, 12.2, 12.2], "RPBE": [-0.53, 0.0, 13.0, 13.1, 13.1], "bonds_at_the_saddle": "O–H 1.32 Å, H–O 1.14 Å", "log10_prefactor": 13.2}, {"step": "H2O* → H2O(g)", "times": "9/2", "rev-vdW-DF2": [0.5, 0.5, 10.1, 10.8, 11.3], "r²SCAN+rVV10": [0.64, 0.64, 8.6, 9.6, 10.2], "optB88-vdW": [0.51, 0.51, 10.0, 10.7, 11.2], "RPBE": [0.08, 0.08, 13.0, 13.1, 13.1], "log10_prefactor": 15.2}]}, {"dose": "H2O2", "sum": "2 CCHCHC* + 49/2 H2O2(g) → 8 CO2(g) + 53/2 H2O(g) + 13/2 O*", "steps": [{"step": "H2O2(g) → H2O2*", "times": "49/2", "rev-vdW-DF2": [-0.63, 0.0, 5.1, 5.1, 5.1], "r²SCAN+rVV10": [-0.79, 0.0, 5.1, 5.1, 5.1], "optB88-vdW": [-0.66, 0.0, 5.1, 5.1, 5.1], "RPBE": [-0.07, 0.0, 3.1, 3.1, 3.2]}, {"step": "H2O2* → 2 OH*", "times": "49/2", "rev-vdW-DF2": [-2.84, 0.04, 12.0, 12.1, 12.1], "r²SCAN+rVV10": [-3.21, 0.04, 12.0, 12.0, 12.1], "optB88-vdW": [-2.83, 0.03, 12.0, 12.1, 12.1], "RPBE": [-2.35, 0.1, 11.3, 11.5, 11.6], "bonds_at_the_saddle": "O–O 1.52 Å", "log10_prefactor": 12.4}, {"step": "2 OH* → H2O* + O*", "times": "53/2", "values": "as above"}, {"step": "CCHCHC* + O* → CCHCHCO*", "times": "2", "rev-vdW-DF2": [0.0, 1.73, -4.7, -1.5, 0.8], "r²SCAN+rVV10": [0.07, 1.94, -6.9, -3.3, -0.8], "optB88-vdW": [-0.02, 1.65, -3.8, -0.8, 1.4], "RPBE": [-0.1, 1.61, -3.4, -0.4, 1.7], "bonds_at_the_saddle": "C–O 1.89 Å", "log10_prefactor": 13.8}, {"step": "CCHCHCO* → CHCHC* + CO*", "times": "2", "rev-vdW-DF2": [0.87, 4.9, 6.5, 7.6], "r²SCAN+rVV10": [-0.47, 0.92, 4.3, 6.0, 7.2], "optB88-vdW": [-0.42, 0.87, 4.9, 6.5, 7.6], "RPBE": [-0.56, 0.68, 6.9, 8.1, 9.0], "bonds_at_the_saddle": "C–C 1.80 Å", "log10_prefactor": 14.1}, {"step": "CHCHC* → CCHC* + H*", "times": "2", "rev-vdW-DF2": [0.23, 0.75, 6.4, 7.6, 8.4], "r²SCAN+rVV10": [0.19, 0.75, 6.4, 7.6, 8.4], "optB88-vdW": [0.32, 0.84, 5.5, 6.8, 7.8], "RPBE": [0.29, 0.81, 5.8, 7.1, 8.0], "bonds_at_the_saddle": "C–H 1.63 Å", "log10_prefactor": 14.2}, {"step": "CCHC* → CHC* + C*", "times": "2", "rev-vdW-DF2": [-0.02, 1.13, 2.1, 4.2, 5.6], "r²SCAN+rVV10": [-0.18, 1.13, 2.2, 4.2, 5.6], "optB88-vdW": [0.04, 1.13, 2.2, 4.2, 5.6], "RPBE": [0.07, 1.18, 1.6, 3.7, 5.2], "bonds_at_the_saddle": "C–C 2.15 Å", "log10_prefactor": 14.1}, {"step": "CHC* → CH* + C*", "times": "2", "rev-vdW-DF2": [-0.45, 0.87, 3.6, 5.2, 6.3], "r²SCAN+rVV10": [-0.57, 0.85, 3.9, 5.4, 6.5], "optB88-vdW": [-0.45, 0.86, 3.7, 5.2, 6.3], "RPBE": [-0.42, 0.87, 3.6, 5.1, 6.3], "bonds_at_the_saddle": "C–C 2.29 Å", "log10_prefactor": 12.8}, {"step": "H2O* → H2O(g)", "times": "53/2", "values": "as above"}, {"step": "CH* → C* + H*", "times": "2", "values": "as above"}, {"step": "C* + O* → CO*", "times": "6", "rev-vdW-DF2": [-0.96, 1.84, -6.1, -2.7, -0.3], "r²SCAN+rVV10": [-0.79, 2.03, -8.2, -4.4, -1.8], "optB88-vdW": [-1.0, 1.84, -6.1, -2.7, -0.3], "RPBE": [-1.24, 1.8, -5.7, -2.4, 0.0], "bonds_at_the_saddle": "C–O 1.86 Å", "log10_prefactor": 13.5}, {"step": "CO* + O* → CO2*", "times": "8", "values": "as above"}, {"step": "CO2* → CO2(g)", "times": "8", "values": "as above"}, {"step": "H* + O* → OH*", "times": "4", "values": "as above"}]}]}, "competing_reactions": {"fastest_steps_of_each_reactant_and_ligand": {"Rh(C2H4)2(Cp)*": [{"step": "Rh(C2H4)2(Cp)* + O* → Rh(C2H4)2* + cyclo[CH(O)CHCHCHCH]*", "values": "as above"}, {"step": "Rh(C2H4)2(Cp)* → Rh(C2H4)2* + (Cp)*", "note": "Its top isn't a converged saddle, but is held where a learned potential's was.", "rev-vdW-DF2": [-1.89, 0.54, 8.0, 8.9, 9.6], "r²SCAN+rVV10": [-2.1, 0.61, 7.2, 8.3, 9.0], "optB88-vdW": [-1.87, 0.51, 8.3, 9.2, 9.8], "RPBE": [-1.26, 0.46, 8.8, 9.6, 10.2], "log10_prefactor": 13.7}, {"step": "Rh(C2H4)2(Cp)* → Rh(cyclo[CCHCHCHCH])(C2H4)2* + H*", "rev-vdW-DF2": [-1.73, 0.59, 7.9, 8.8, 9.4], "r²SCAN+rVV10": [-1.95, 0.61, 7.6, 8.6, 9.3], "optB88-vdW": [-1.64, 0.6, 7.7, 8.7, 9.3], "RPBE": [-0.91, 0.58, 8.0, 8.9, 9.5], "bonds_at_the_saddle": "C–H 1.56 Å", "log10_prefactor": 13.9}, {"step": "Rh(C2H4)2(Cp)* → Rh(C2H4)2Cp(g)", "rev-vdW-DF2": [1.41, 1.41, 2.7, 5.2, 6.9], "r²SCAN+rVV10": [1.77, 1.77, -1.2, 2.0, 4.2], "optB88-vdW": [1.38, 1.38, 3.0, 5.5, 7.2], "RPBE": [-0.27, 0.0, 13.0, 13.1, 13.1], "log10_prefactor": 17.6}], "H2O2*": [{"step": "H2O2* → 2 OH*", "values": "as above"}, {"step": "H2O2* → H2O2(g)", "rev-vdW-DF2": [0.63, 0.63, 9.1, 10.2, 10.9], "r²SCAN+rVV10": [0.79, 0.79, 7.4, 8.8, 9.7], "optB88-vdW": [0.66, 0.66, 8.9, 9.9, 10.7], "RPBE": [0.07, 0.07, 13.0, 13.1, 13.1], "log10_prefactor": 15.7}, {"step": "H2O2* → OOH* + H*", "note": "Its top isn't a converged saddle, but is held where a learned potential's was. In DFT further bonds parted beyond its top.", "rev-vdW-DF2": [-0.26, 9.1, 9.6, 10.0], "r²SCAN+rVV10": [-0.25, 0.42, 9.2, 9.7, 10.0], "optB88-vdW": [-0.24, 0.48, 8.6, 9.2, 9.6], "RPBE": [-0.1, 0.68, 6.5, 7.4, 8.1], "log10_prefactor": 13.4}], "C2H4*": [{"step": "C2H4* → CH2CH* + H*", "values": "as above"}, {"step": "C2H4* → C2H4(g)", "rev-vdW-DF2": [1.26, 1.26, 3.3, 5.4, 6.9], "r²SCAN+rVV10": [1.49, 1.49, 0.7, 3.3, 5.1], "optB88-vdW": [1.23, 1.23, 3.6, 5.7, 7.2], "RPBE": [0.51, 0.51, 11.2, 12.0, 12.5], "log10_prefactor": 16.5}, {"step": "C2H4* → 2 CH2*", "rev-vdW-DF2": [0.23, 1.23, 0.4, 2.6, 4.1], "r²SCAN+rVV10": [0.11, 1.25, 0.2, 2.4, 3.9], "optB88-vdW": [0.42, 1.32, -0.6, 1.7, 3.4], "RPBE": [0.47, 1.39, -1.3, 1.1, 2.8], "bonds_at_the_saddle": "C–C 1.97 Å", "log10_prefactor": 13.4}], "(Cp)*": [{"step": "(Cp)* → cyclo[CCHCHCHCH]* + H*", "rev-vdW-DF2": [0.69, 1.13, 2.8, 4.7, 6.0], "r²SCAN+rVV10": [0.66, 1.16, 2.6, 4.5, 5.9], "optB88-vdW": [0.74, 1.19, 2.3, 4.2, 5.6], "RPBE": [0.74, 1.19, 2.3, 4.2, 5.6], "bonds_at_the_saddle": "C–H 1.71 Å", "log10_prefactor": 14.7}, {"step": "(Cp)* → CHCHCHCHCH*", "rev-vdW-DF2": [0.36, 1.14, 1.6, 3.6, 5.0], "r²SCAN+rVV10": [0.31, 1.17, 1.3, 3.3, 4.8], "optB88-vdW": [0.44, 1.2, 0.9, 3.0, 4.5], "RPBE": [0.47, 1.23, 0.6, 2.8, 4.3], "bonds_at_the_saddle": "C–C 1.99 Å", "log10_prefactor": 13.6}, {"step": "(Cp)* + O* → cyclo[CCHCHCHCH]* + OH*", "rev-vdW-DF2": [0.98, 1.73, -3.6, -0.7, 1.5], "r²SCAN+rVV10": [0.95, 1.82, -4.6, -1.4, 0.8], "optB88-vdW": [1.0, 1.76, -4.0, -0.9, 1.2], "RPBE": [1.04, 1.77, -4.0, -1.0, 1.2], "bonds_at_the_saddle": "C–H 1.57 Å, H–O 1.13 Å", "log10_prefactor": 14.6}]}, "the_precursor_alone": {"about": "One dose and purge of the precursor on the clean face at 400 °C, in rev-vdW-DF2's simulation.", "gases_given_off_less_taken_up_per_nm2": {"H2(g)": 6.1, "C2H4(g)": 2.4, "Rh(C2H4)2Cp(g)": -2.3}, "left_on_each_nm2": {"CCHCHC*": 3.1, "CCHCHCHC*": 0.63, "C*": 0.25}, "one_of_its_routes": "Rh(C2H4)2Cp(g) → Rh(s) + CCHCHCHC* + 2 C2H4(g) + H2(g)", "steps": [{"step": "Rh(C2H4)2Cp(g) → Rh(C2H4)2(Cp)*", "values": "as above"}, {"step": "Rh(C2H4)2(Cp)* → Rh(cyclo[CCHCHCHCH])(C2H4)2* + H*", "values": "as above"}, {"step": "Rh(cyclo[CCHCHCHCH])(C2H4)2* → Rh(C2H4)2* + cyclo[CCHCHCHCH]*", "rev-vdW-DF2": [0.53, 0.53, 7.2, 8.2, 8.9], "r²SCAN+rVV10": [0.51, 0.61, 6.2, 7.4, 8.2], "optB88-vdW": [0.51, 0.51, 7.9, 8.8, 9.4], "RPBE": [0.4, 0.4, 8.7, 9.5, 10.0], "bonds_at_the_saddle": "Rh–C 2.85 Å", "log10_prefactor": 12.9}, {"step": "Rh(C2H4)2* → Rh(C2H4)* + C2H4*", "values": "as above"}, {"step": "cyclo[CCHCHCHCH]* → CHCHCHCHC*", "rev-vdW-DF2": [-0.57, 0.85, 4.3, 5.8, 6.9], "r²SCAN+rVV10": [-0.67, 0.87, 4.1, 5.6, 6.7], "optB88-vdW": [-0.51, 0.9, 3.8, 5.4, 6.5], "RPBE": [-0.5, 0.89, 3.9, 5.4, 6.6], "bonds_at_the_saddle": "C–C 1.98 Å", "log10_prefactor": 13.3}, {"step": "CHCHCHCHC* → CCHCHCHC* + H*", "rev-vdW-DF2": [-0.23, 0.39, 10.6, 11.1, 11.6], "r²SCAN+rVV10": [-0.3, 0.35, 11.0, 11.5, 11.9], "optB88-vdW": [-0.21, 0.42, 10.2, 10.8, 11.3], "RPBE": [-0.27, 0.37, 10.8, 11.3, 11.7], "bonds_at_the_saddle": "C–H 1.50 Å", "log10_prefactor": 14.5}, {"step": "Rh(C2H4)* → Rh* + C2H4*", "values": "as above"}, {"step": "C2H4* → C2H4(g)", "times": "2", "values": "as above"}, {"step": "2 H* → H2*, with no saddle by assumption", "note": "Many starts of H2* fell apart as they relaxed on the learned potential PET-MAD, so the simulation lets it split and rejoin with no saddle, beside any path that has one. DFT didn't test that.", "reaction_energy_eV": {"rev-vdW-DF2": 0.57, "r²SCAN+rVV10": 0.62, "optB88-vdW": 0.53, "RPBE": 0.53}}, {"step": "H2* → H2(g)", "rev-vdW-DF2": [0.47, 0.47, 9.4, 10.2, 10.7], "r²SCAN+rVV10": [0.65, 0.65, 7.4, 8.6, 9.3], "optB88-vdW": [0.39, 0.39, 10.3, 10.9, 11.3], "RPBE": [0.22, 0.22, 12.0, 12.3, 12.6], "log10_prefactor": 14.3}, {"step": "Rh* → Rh(s)", "values": "as above"}]}, "by_thermodynamics": {"about": "Each reactant's most favourable overall reaction by itself or with the film, whatever its rate, among the calculated solids and this network's gases, by rev-vdW-DF2's free energy at 300 °C.", "Rh(C2H4)2Cp": {"reaction": "Rh(C2H4)2Cp(g) → Rh(s) + 23/4 C(s) + 13/4 CH4(g)", "electronic energy, and free energy at 200, 300 and 400 °C with each gas at 1 bar, in eV": {"rev-vdW-DF2": [-4.73, -6.01, -6.25, -6.48], "r²SCAN+rVV10": [-4.85, -6.12, -6.36, -6.59], "optB88-vdW": [-4.82, -6.1, -6.34, -6.57], "RPBE": [-3.99, -5.27, -5.51, -5.74]}, "agreement": "The functionals agree on the sign at 300 °C, where they differ by up to 0.85 eV, or 14% of its mean size."}, "H2O2": {"reaction": "1/2 Rh(s) + H2O2(g) → 1/2 RhO2(s) + H2O(g)", "electronic energy, and free energy at 200, 300 and 400 °C with each gas at 1 bar, in eV": {"rev-vdW-DF2": [-2.43, -2.3, -2.27, -2.24], "r²SCAN+rVV10": [-2.66, -2.53, -2.5, -2.47], "optB88-vdW": [-2.54, -2.41, -2.38, -2.35], "RPBE": [-2.05, -1.92, -1.89, -1.86]}, "agreement": "The functionals agree on the sign at 300 °C, where they differ by up to 0.61 eV, or 27% of its mean size."}}, "decomposition_in_the_gas": {"method": "Single points in Gaussian bases in our DFT code, on PBE0-D3(BJ) structures, for the single steps that a search with the learned potential OrbMol-v2 found likeliest. Saddles have transition-state theory's rates, and bonds that break without one a ceiling, from rejoining at every collision. The rates are for 10 Pa of the vapour in 100 Pa of N2, and are forward ones alone, so less is lost where the products rejoin. Surfaces, chains and routes of several steps aren't counted, and can be far faster. Against 5 measured rates of silanes' and aluminium alkyls' eliminations at high pressure, the rates were off by a mean factor of 18.1 in ωB97M-V, 19.8 in PBE0-D3(BJ) and 86.0 in r²SCAN-D4. As free-energy barriers, in ωB97M-V, 8 differences between them of over 0.2 eV (0.68 on average) were 29% off, and 100% had the right sign. So ωB97M-V missed our pass mark (tenfold, with differences under 50% off and 85% right in sign). No transition metal's rate was checked, nor the slowing at low pressure. These rates aren't in the simulation.", "Rh(C2H4)2Cp": {"fastest_at_400_°C": "Rh(C2H4)2Cp → Rh(C2H4)Cp + C2H4", "log10 of a ceiling on the calculated channels' forward rate per second at 200, 300 and 400 °C": {"ωB97M-V": [0.8, 3.8, 5.6], "PBE0-D3(BJ)": [-0.7, 2.6, 4.8], "r²SCAN-D4": [-1.7, 1.7, 4.1], "ωB97M(2)": [-1.8, 1.7, 4.1], "CCSD(T)": [-0.9, 2.4, 4.7]}}, "H2O2": {"fastest_at_400_°C": "H2O2 → 2 OH", "doubts": ["The total lacks H2O2 → H2 + O2, which has no rate but may be faster."], "log10 of a ceiling on the calculated channels' forward rate per second at 200, 300 and 400 °C": {"ωB97M-V": [-11.9, -8.1, -5.5], "PBE0-D3(BJ)": [-11.1, -7.5, -4.9], "r²SCAN-D4": [-10.5, -7.0, -4.5], "ωB97M(2)": [-12.1, -8.3, -5.6], "CCSD(T)": [-11.5, -7.8, -5.2]}}}}, "simulated_growth": {"about": "Simulated every 25 °C. Growth is the metal's atoms a nm² in the last cycle, and counts from 0.15. It's unlimited, as in chemical vapour deposition, if it's over 30 or if a dose of the precursor by itself still deposits over a quarter as much after 200 to 1,900 s of it, on the shared steps, which lack any traps or routes that this cycle's add. That deposit may then still be changing, by tenfold or more. What one reactant deposits otherwise is named at about that share, and etching is a net loss of the metal. Such rates assume an endless supply of gas. Self-limited growth needn't be saturated, since the cycle may clear the residues that stop a reactant by itself. A window is where growth is self-limited, the metal's share of the deposit is within 9 at.% of the film's, the precursor doesn't go on depositing with its residues, and no foreign solid is named. One is named only if it's favoured at the end of every dose (in unlimited growth, of the precursor's), among the elements and the incomplete set of compounds, nearly all binary, that were calculated. The face also has to hold over one atom a nm² of each of its foreign elements, even if only in whole ligands, so a solid may be favoured within a window too. Of several, the one that gains most for each of its atoms is named, though another may be more stable. All four functionals put every checked deposition from a halide, a carbonyl or RuO4 too far uphill, by about half of its enthalpy's mean size, so a lack of growth, or etching, may be false even where they agree.", "doubt": "Its outcome depends on steps whose tops weren't found. The precursor's carbon has no sink in the model's main runs, so any that stays shuts the face, and limits the growth by assumption. A lack of deposition by the precursor alone, or a window's upper end, is therefore no sign that it's stable. In the other limit, if its carbon can also become graphite with no barrier, which may be too easy, the precursor alone first goes on depositing at 350 °C in rev-vdW-DF2. Only bare C atoms and chains become graphite, so any other fragments can jam the face, and delay that by over 100 K. Whether rev-vdW-DF2 has a window rests on which adsorbates are assumed to crowd each other.", "rev-vdW-DF2": {"outcomes": {"50 to 125 °C": "no growth of Rh, with solid C favoured", "150 to 175 °C": "self-limited growth, with solid C favoured", "200 to 650 °C": "self-limited growth"}, "°C": [100, 150, 200, 250, 300, 350, 400], "Rh in a cycle": [0.0057, 0.36, 2.3, 2.5, 2.7, 3.0, 3.3], "Rh from the precursor alone, with no sink for its carbon": [0.012, 0, 0, 0, 0, 0.0053, 0], "Rh from the precursor alone, if its residues can form solids, and its carbon graphite, with no barrier": [0.028, 0, 0, 0, 0, 0.2, 3.4], "still_changing_in_the_last_cycle": "100 °C", "C left in broken ligands by its first dose": [7.7, 14, 15, 16, 16, 16, 16], "at_125_°C_where_the_cycles_give_no_growth": {"left_on_each_nm2": {"O*": 8.3, "CCHCHC*": 4.0, "CCHC*": 0.34, "CH*": 0.071}, "most_limiting_step": "CCHCHC* + O* → CCHCHCO*, in the dose and purge of H2O2. Its barrier on the bare face is 1.73 eV. Made ten times faster both ways, it raises the growth a few cycles later from 0.098 to 0.38, the most of 42 tried that pile up no residue. Over the last 20 of 200 more cycles the mean growth is 0.38 with that haste, and 0.098 without."}}, "r²SCAN+rVV10": {"outcomes": {"50 to 200 °C": "no growth of Rh, with solid C favoured", "225 to 250 °C": "self-limited growth, with solid C favoured", "275 to 650 °C": "self-limited growth"}, "°C": [100, 150, 200, 250, 300, 350, 400], "Rh in a cycle": [0, 0, 0.1, 2.2, 2.8, 2.8, 2.8], "Rh from the precursor alone, with no sink for its carbon": [0, 0.01, 0, 0, 0, 0, 0], "Rh from the precursor alone, if its residues can form solids, and its carbon graphite, with no barrier": [0, 0.0099, 0.0068, 0, 0, 0.01, 3.1], "earlier_cycles_that_did_grow_where_the_last_doesn't,_if_ten_or_more": {"50 °C": 12, "75 °C": 11}, "C left in broken ligands by its first dose": [8.4, 13, 15, 16, 16, 16, 16], "at_200_°C_where_the_cycles_give_no_growth": {"left_on_each_nm2": {"O*": 7.9, "CCHCHC*": 4.2, "C*": 0.14}, "most_limiting_step": "CCHCHC* + O* → CCHCHCO*, in the dose and purge of H2O2. Its barrier on the bare face is 1.94 eV. Made ten times faster both ways, it raises the growth a few cycles later from 0.1 to 0.82, the most of 42 tried that pile up no residue. Over the last 20 of 200 more cycles the mean growth is 0.82 with that haste, and 0.1 without."}}, "optB88-vdW": {"outcomes": {"50 to 100 °C": "no growth of Rh, with solid C favoured", "125 to 175 °C": "self-limited growth, with solid C favoured", "200 to 650 °C": "self-limited growth"}, "°C": [100, 150, 200, 250, 300, 350, 400], "Rh in a cycle": [0.13, 1.1, 2.3, 2.7, 2.9, 3.4, 3.6], "Rh from the precursor alone, with no sink for its carbon": [0, 0, 0, 0, 0, 0.0054, 0], "Rh from the precursor alone, if its residues can form solids, and its carbon graphite, with no barrier": [0.0055, 0, 0, 0, 0, 0.11, 3.2], "earlier_cycles_that_did_grow_where_the_last_doesn't,_if_ten_or_more": {"100 °C": 12}, "C left in broken ligands by its first dose": [5.1, 13, 15, 16, 16, 16, 16], "at_100_°C_where_the_cycles_give_no_growth": {"left_on_each_nm2": {"O*": 8.4, "CCHCHC*": 2.4, "CCHC*": 1.1, "CHCHC*": 0.86}, "most_limiting_step": "CCHCHC* + O* → CCHCHCO*, in the dose and purge of H2O2. Its barrier on the bare face is 1.65 eV. Made ten times faster both ways, it raises the growth a few cycles later from 0.13 to 0.25, the most of 35 tried that pile up no residue. Over the last 20 of 200 more cycles the mean growth is 0.23 with that haste, and 0.12 without."}}, "RPBE": {"outcomes": {"50 to 125 °C": "no growth of Rh", "150 to 300 °C": "no growth of Rh, with solid RhO2 favoured", "325 to 425 °C": "no growth of Rh", "450 to 650 °C": "etching"}, "°C": [100, 150, 200, 250, 300, 350, 400], "Rh in a cycle": [0, 0, 0, 0, 0, -0.022, -0.084], "Rh from the precursor alone, with no sink for its carbon": [0, 0, 0, 0, 0, 0, 0], "Rh from the precursor alone, if its residues can form solids, and its carbon graphite, with no barrier": [0, 0, 0, 0, 0, 0, 0], "C left in broken ligands by its first dose": [0, 0, 0, 0, 0, 0, 0], "at_400_°C_where_the_cycles_give_no_growth": {"left_on_each_nm2": {"O*": 7.9}}}, "rev-vdW-DF2, if every adsorbate crowds every other": {"50 to 275 °C": "no growth of Rh, with solid C favoured", "300 to 350 °C": "self-limited growth, with solid C favoured", "375 to 425 °C": "no growth of Rh, with solid RhO2 favoured", "450 to 650 °C": "self-limited growth"}}, "one_simulated_cycle": {"about": "Cycle 3 of rev-vdW-DF2's simulation at 300 °C, on each nm². Only the largest amounts are given.", "doses": [{"dose": "Rh(C2H4)2Cp", "gases_given_off_less_taken_up": {"H2(g)": 6.3, "Rh(C2H4)2Cp(g)": -2.7, "C2H4(g)": 2.4, "H2O(g)": 1.9, "CO2(g)": 1.7, "CO(g)": 0.73}, "left_after_its_purge": {"CCHCHC*": 3.6, "O*": 2.5, "C*": 0.097}}, {"dose": "H2O2", "gases_given_off_less_taken_up": {"H2O(g)": 100, "H2O2(g)": -100, "O2(g)": 30, "CO2(g)": 16, "H2(g)": 2.2}, "left_after_its_purge": {"O*": 8.6}}]}, "simulated_window_up_to_400_°C": {"rev-vdW-DF2": "200 to 400 °C", "r²SCAN+rVV10": "275 to 400 °C", "optB88-vdW": "200 to 400 °C", "RPBE": "none", "agreement": "The functionals disagree on whether there is one.", "rev-vdW-DF2, if every adsorbate crowds every other": "none", "rev-vdW-DF2, if the steps whose tops weren't found have no barrier": "225 to 400 °C", "what the precursor's own deposition leaves of each window if its carbon can also become graphite with no barrier": {"rev-vdW-DF2": "200 to 350 °C", "r²SCAN+rVV10": "275 to 375 °C", "optB88-vdW": "200 to 350 °C"}, "caveat": "Within rev-vdW-DF2's window, a long dose of the precursor by itself favours solid C. It might go on decomposing on that solid, which the model can't show, so a real window may end far lower.", "solids_within_a_cycle": "At 300 °C rev-vdW-DF2 favours solid C after Rh(C2H4)2Cp, by 0.68 eV an atom; and RhO2 after H2O2, by 0.09 eV an atom. The model keeps such atoms on top, for another dose to remove, so a real film may be less pure, or that solid.", "self-limited growth, without the window's other conditions": {"rev-vdW-DF2": "150 to 400 °C", "r²SCAN+rVV10": "225 to 400 °C", "optB88-vdW": "125 to 400 °C", "RPBE": "none"}}}